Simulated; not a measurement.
{"formula": "NiCoCr4S8", "space_group": "F-43m", "property": "surface energy and band edges", "of": {"face": "(1 1 0)", "termination": "half a plane of S, with half a plane of Cr at 0.12 Å, half a plane of S at 0.28 Å and NiCoCr2S4 at 1.89 Å beneath it as cut"}, "method": {"name": "r²SCAN on a slab, with HSE06 for the band edges that are marked so", "program": "dft", "known_error": "Magnets with a gap are untested, and on ten faces of other crystals ionisation energies were on average 0.8 eV too low in r²SCAN and 0.4 eV off in HSE06, and up to 1.7 and 1.1 too low."}, "notes": ["The slab was started in the crystal's magnetic order, and no other was tried at the face.", "The band edges given are the crystal's own.", "The surface stress is rough: in our test on one face of a metal, it went from 0.8 to 1.9 N/m with the mesh and the thickness.", "The moments are sizes, for each element's outermost atoms, however deep those lie. Each is within a sphere whose radius is about 0.4 of its atom's shortest bond, so a change in that bond at the face changes the value by that alone.", "The cut isn't flat, but goes round some atoms.", "The cut breaks 11.8 Cr–S (2.40 Å) and 2.9 Ni–S (2.26 Å) bonds per nm², for the two new faces together.", "The slab's atoms weren't shaken in DFT, so any distortion that orders the orbitals at the face may have been missed. In our tests with a U on six faces whose ions have a choice of orbitals, shaking lowered two surface energies, by 12 and 23%.", "The slab is bare and stoichiometric. A learned potential (PET-OMat) chose its cut and starting positions, from which r²SCAN relaxed it, with its middle held. A reconstruction may have been missed.", "The remaining notes are on the crystal's structure and ground state.", "r²SCAN's large moments can open a gap in a chalcogenide or pnictide of Fe, Co or Ni that is really a metal, as FeSe is, though a real gap may also be over twice as wide.", "r²SCAN can choose the wrong magnetic order, or give one to a crystal that really has none."], "caution": "Some of these results are doubtful; see the notes after them.", "structure": {"cell": {"a": 9.884}, "sites": [["Ni", "4a", 0, 0, 0], ["Co", "4c", 0.25, 0.25, 0.25], ["Cr", "16e", 0.6251, 0.6251, 0.6251], ["S", "16e", 0.3828, 0.3828, 0.3828], ["S", "16e", 0.8676, 0.8676, 0.8676]], "relaxed_in": "r²SCAN", "starting_structure": "a calculated one from the Materials Project", "slab": {"atoms": 84, "thickness_A": 21.3, "surface_cell": {"a": 6.96, "b": 9.76, "gamma": 90.0}}}, "values": {"surface_energy_J_per_m2": 1.11, "ionisation_energy_eV": 5.69, "electron_affinity_eV": 5.4, "ionisation_energy_hse06_eV": 6.33, "electron_affinity_hse06_eV": 4.92, "work_function_eV": 5.42, "gap_at_face_eV": 0.0, "tensile_surface_stress_averaged_over_directions_N_per_m": -0.4, "outer_atoms_move_out_from_slab_middle_A": {"S": -0.06}, "moment_within_spheres_of_topmost_atoms_μB": {"Cr": 2.62, "Co": 2.34, "Ni": 1.13}, "their_moment_within_spheres_in_the_crystal_μB": {"Cr": 2.67, "Co": 2.28, "Ni": 1.33}}, "ground_state": {"method": "r²SCAN", "program": "dft", "energy_above_hull_meV_per_atom": 2, "magnetic_order": "ferrimagnetic"}, "notes_on_the_results": {"notes": ["The slab has next to no gap. That may be because its faces have states of their own, but also because its d or f electrons have filled other orbitals than in the crystal, so all its values are doubtful.", "HSE06 was run on a mesh that is coarse for a slab with no gap, so its band edges are less sure.", "Another cut of this face gives 1.03 J/m², as the mean of its two sides.", "The remaining notes are on the crystal's structure and ground state.", "A distortion to a lower symmetry strains the crystal by up to 1.6% and shifts atoms by up to 0.08 Å, which is averaged out in the structure that is given."]}, "run_times": {"this_property": ["The learned potential PET-OMat, first guess at the structure, which DFT may not use (28 atoms): 11 s on 4 vCPUs (Intel Xeon).", "The learned potential PET-OMat, screening and relaxations of candidate slabs, 5 runs: from 8 s (at most 96 atoms) to 4.0 min (at most 96 atoms, 5 faces) on 16 vCPUs, summing to 13 min.", "r²SCAN single point, 28 runs (spin-polarised): from 48 s (28 atoms, 75 k-points) to 33 min (112 atoms, 24 k-points, cell with vacuum) on 16 vCPUs, summing to 3.8 h.", "r²SCAN single point, 2 runs (168 atoms, 24 k-points, spin-polarised, cell with vacuum): 24 to 25 min each on 32 vCPUs (Intel Xeon).", "r²SCAN relaxation in a fixed cell, 15 runs (spin-polarised, cell with vacuum): from 2.5 min (56 atoms, 16 k-points, 5 steps) to 23 min (112 atoms, 6 k-points, 15 steps) on 16 vCPUs (Intel Xeon), summing to 2.7 h.", "r²SCAN relaxation in a fixed cell, 3 runs (168 atoms, spin-polarised, cell with vacuum): from 11 min (6 k-points, 7 steps) to 27 min (12 k-points, 7 steps) on 32 vCPUs (Intel Xeon), summing to 59 min.", "HSE06 single point with band energies (14 atoms, 3×3×3 k-mesh, bands at 6 k-points, spin-polarised): 77 s on 16 vCPUs (Intel Xeon).", "r²SCAN single point with band energies, 2 runs (14 atoms, bands at 1 k-point, spin-polarised): 25 s (3×3×3 k-mesh) and 43 s (75 k-points) on 4 vCPUs (Intel Xeon).", "r²SCAN single point with band energies (84 atoms, 48 k-points, bands at 14 k-points, spin-polarised, cell with vacuum): 21 min on 16 vCPUs (Intel Xeon).", "r²SCAN single point with band energies (168 atoms, 24 k-points, bands at 12 k-points, spin-polarised, cell with vacuum): 32 min on 32 vCPUs (Intel Xeon).", "HSE06 single point, 4 runs (56 atoms, 9 k-points, spin-polarised, cell with vacuum): 11 to 30 min each on 16 vCPUs, summing to 74 min.", "HSE06 single point, 2 runs (112 atoms, 6 k-points, spin-polarised, cell with vacuum): 38 to 78 min each on 32 vCPUs (Intel Xeon).", "Together these used 270 vCPU-hours.", "These runs were for 6 cuts of its faces together."]}}